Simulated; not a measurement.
{"formula": "RbVOF3", "space_group": "Pbam", "property": "effective masses", "method": {"name": "r²SCAN+U without spin–orbit coupling or phonons, as the bare bands' conductivity masses, averaged over each edge's carriers at 300 K", "program": "The DFT code and BoltzTraP2 26.3.1"}, "notes": ["A carrier's mass is the harmonic mean over directions.", "The distance to the next band is the least at one k-point, among the states within 0.1 eV of the edge.", "The masses are averaged over magnetic domains.", "The moments are held in their order, which a real crystal may have lost at 300 K. Another order, even of nearly the same energy, can halve or double a heavy mass.", "Values are capped at 50 mₑ. A heavier mass is only rough, and the interpolation's noise can make it far too light.", "These masses can depend strongly on the U, and with the same U two codes differed by a quarter in one of our tests. Real carriers in such a crystal may hop as small polarons, which are left out.", "The remaining notes are on the crystal's structure and ground state.", "In our tests on five chlorides and bromides, the gap in r²SCAN with a U was up to 1.5 eV too narrow. We have tested no fluoride, whose gap may be several eV too narrow.", "r²SCAN+U can choose the wrong magnetic order, or give one to a crystal that really has none.", "A U can give moments to a compound with one d electron that really has none, as it does the metal SrVO₃, and VO₂, whose ions really pair."], "caution": "Some of these results are doubtful; see the notes after them.", "values": {"electron_mass_mₑ": 9.4, "electron_masses_by_direction_mₑ": {"along c": 3.1, "along b": "over 50", "along a": "over 50"}, "electron_density_of_states_mass_mₑ": 22, "effective_density_of_conduction_states_at_300_K_per_cm3": 2.5e+21, "distance_to_the_next_conduction_band_of_its_spin_eV": 0.0, "hole_mass_mₑ": "over 50", "hole_masses_by_direction_mₑ": {"along c": "over 50", "along b": "over 50", "along a": "over 50"}, "hole_density_of_states_mass_mₑ": 34, "effective_density_of_valence_states_at_300_K_per_cm3": 5.1e+21, "distance_to_the_next_valence_band_of_its_spin_eV": 0.0}, "structure": {"cell": {"a": 8.601, "b": 11.533, "c": 3.88}, "sites": [["Rb", "4g", 0.0101, 0.2191, 0], ["V", "4h", 0.1928, 0.4827, 0.5], ["O", "4h", 0.1564, 0.0637, 0.5], ["F", "4g", 0.1656, 0.4658, 0], ["F", "4h", 0.0322, 0.6035, 0.5], ["F", "4h", 0.234, 0.8291, 0.5]], "relaxed_in": "r²SCAN+U (U = 1 eV on V)", "starting_structure": "a measured one from the Crystallography Open Database"}, "ground_state": {"method": "r²SCAN+U", "program": "dft", "energy_above_hull_meV_per_atom": 2, "magnetic_order": "antiferromagnetic"}, "notes_on_the_results": {"notes": ["Electrons: 3.14 mₑ along c, 590 along b and 1400 along a, with a harmonic mean of 9.35. Their density-of-states mass, with all bands and valleys, is 21.7 mₑ. Two bands of one spin meet at the edge, to within 5 meV.", "Holes: 660 mₑ along c, 1300 along b and 1700 along a, with a harmonic mean of 1000. Their density-of-states mass, with all bands and valleys, is 34.5 mₑ. At the edge's own wavevector, the next band of its spin lies 0.01 eV lower. Among the states within 0.1 eV of the edge, that vertical distance falls to zero.", "The gap of these bands, 2.55 eV, is well under HSE06's, 4.38, but HSE06 can overstate the gaps of such compounds, so either may be the nearer.", "The magnetic cell is twice as large as the crystal's primitive cell. That folds the bands, so the next band can be the same one, brought from another wavevector."], "on_the_method": {"known_error": "We have no test on magnets or on bands as narrow as its electrons' and holes', whose masses depend strongly on the functional and the U, and whose real carriers often hop as small polarons."}}, "run_times": {"this_property": ["r²SCAN+U single point with band energies, 5 runs (48 atoms, 75 k-points, spin-polarised): from 32 s (bands at 2 k-points) to 4.5 min (bands at 320 k-points) on 16 vCPUs (AMD EPYC), summing to 13 min.", "BoltzTraP2, band interpolation and Boltzmann transport (48 atoms, 24 bands, 172 irreducible k-points): 4 s on 4 vCPUs (AMD EPYC).", "Together these used 3.4 vCPU-hours."]}}